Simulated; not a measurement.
{"material": "amorphous SiO₂/largely crystalline HfO₂ with an oxide layer of 75% Al and 25% Ag", "family": "dipole layers between amorphous silica and largely crystalline hafnia", "design": {"dopant": "Al", "codopant": "Ag", "share": 25}, "added_cations_1e14_per_cm2": {"Ag": 1.81, "Al": 5.44}, "method": "Learned potentials made this structure. NEP89 quenched the two films, and PET-MAD relaxed them, and then, with every mass set to 25 u, melted the middle of the stack at 5000 K, held it at 3200 K for 4.5 ps, cooled it to 1400 K in 9 ps and then to 100 K, and relaxed it. r²SCAN at 500 eV (PAW, Γ point, dipole correction) then relaxed it for up to 12 steps, towards 0.12 eV/Å. Atoms tagged 0 stayed where the potentials put them, and those tagged 2 moved as one body. The undoped stacks' and crystalline oxides' values were calculated beforehand in the DFT code, with the same PAW files. A threshold shift is the vacuum step of a blank, which is the same stack with a layer of HfO₂, less this stack's.", "check_against_measurements": "This method missed its check: for six elements, differences between mean shifts were 0.32 V off, where 0.25 was allowed and predicting no change gives 0.44. That supports a large change's direction, and not its size. The other quantities are unchecked. No measured shift was compared for Ag. Measured with Al alone, in other stacks: +40 mV for each 10¹⁴/cm² (Suarez-Segovia et al., IEEE Electron Device Letters), and +0.12 V for 0.56 nm of its oxide (Zheng et al., IEEE Transactions on Electron Devices, 2022).", "limits": "There is no silicon channel, gate metal or fixed charge, and the layer was put at the interface by hand. The potentials have no explicit long-range electrostatics. PET-MAD's energies favour large dipoles more than r²SCAN's do, so it probably exaggerates differences between layers. The slab's free faces can set its gap. The melt's height is fixed by an assumed volume for each oxide, which the added thickness mostly repeats.", "note": "This is one small glass. Its step scatters from glass to glass by 0.6 to 1.2 V, depending on the layer, so only the mean of many is a prediction. A state's shares are as the DFT code divides it among the atoms, and another division would give other shares.", "zero_of_the_shifts": "The blank only adds HfO₂ to HfO₂, which should shift nothing, yet its vacuum step lies 0.26 ± 0.05 V from that of the stack with no layer, for an unknown cause. So the zero of these shifts is unsure by about that much, and those from the blank were mostly more negative than the measured ones.", "threshold_shift_of_all_cells_V": {"mean": -0.353, "standard_error": 0.078, "cells": 125, "mean_from_the_stack_with_no_layer": -0.095}, "r2SCAN": {"vacuum_step_hafnia_less_silica_eV": -0.295, "slab_gap_eV": 3.46, "highest_filled_state_shares": {"Si": 0.01, "O": 0.38, "Hf": 0.02, "Al": 0.0, "Ag": 0.59}, "lowest_empty_state_shares": {"Si": 0.09, "O": 0.49, "Hf": 0.01, "Al": 0.0, "Ag": 0.41}, "threshold_shift_V": -1.787, "largest_force_left_eV_per_angstrom": 0.091, "dopants": {"Ag": {"effective_coordination_number": 4.98, "oxygen_bond_angstrom": 2.488, "share_of_its_oxygens_on_Si": 0.75, "share_of_its_oxygens_on_Hf": 0.42}, "Al": {"effective_coordination_number": 4.34, "oxygen_bond_angstrom": 1.813, "share_of_its_oxygens_on_Si": 0.35, "share_of_its_oxygens_on_Hf": 0.77}}, "Si_O_Si_bridges": 41, "oxygens_on_one_Si": 14, "O_O_bonds": 0}, "structure_from_the_learned_potentials": {"cell_angstrom": [10.5, 10.5, 28.0], "elements": "Si Si Si O O Si O Si O O O O O Si O Si O Si O O O Si O O Si O O O O O Si Si Si O Si Si O Si O O O O Si O Si O O O O O Si Si O O O Si Si O O O Si O O Si O O O O O O O O Hf O O O Hf O O O O O O O O O O O Hf Hf O O O O Hf O Hf Hf Hf Hf Hf O O O O Hf O Hf O Hf Hf O O O O Hf O O Hf O Hf Hf Hf O O Hf Hf O Hf Hf O O O O Hf O O O O O O O O O O Al O Al Ag Al Al O O Al O Ag O Al O O O O", "tags": "100000100111101010100010000011111100110000011010001111111110111101101000122212212212222111111221112121211212122211211122211221112212212111221221111111111111111111", "positions_angstrom": [[5.752, 4.984, 12.789], [4.351, 6.326, 8.642], [2.448, 8.462, 7.793], [2.838, 4.144, 5.953], [7.627, 9.33, 5.095], [5.653, 1.527, 7.542], [4.99, 0.905, 8.854], [7.677, 0.293, 5.789], [6.146, 0.677, 6.223], [2.406, 5.338, 12.316], [3.285, 6.919, 14.645], [3.888, 6.245, 10.192], [3.027, 4.171, 15.512], [7.079, 5.138, 5.895], [9.067, 3.264, 11.294], [1.261, 4.443, 6.202], [2.611, 4.024, 10.008], [0.442, 7.311, 6.143], [3.27, 0.246, 10.666], [1.574, 8.473, 6.409], [0.241, 3.421, 5.401], [9.214, 2.897, 5.718], [5.45, 6.543, 12.827], [8.537, 1.519, 5.058], [8.112, 7.9, 5.725], [5.745, 7.101, 8.483], [7.882, 7.853, 7.346], [10.353, 6.924, 7.594], [0.527, 2.55, 9.942], [8.586, 7.748, 12.127], [0.072, 7.585, 9.071], [8.94, 7.301, 10.673], [8.72, 4.164, 12.631], [10.374, 6.506, 10.296], [7.291, 6.694, 8.335], [4.309, 4.074, 6.631], [7.429, 10.064, 15.588], [7.604, 1.023, 16.206], [3.362, 9.729, 8.141], [4.557, 2.524, 6.943], [8.149, 4.062, 5.333], [8.451, 0.153, 7.207], [8.473, 1.536, 8.076], [7.807, 6.428, 9.837], [3.412, 0.579, 9.097], [7.405, 5.312, 7.487], [1.454, 8.386, 9.07], [3.285, 7.091, 7.707], [7.002, 2.208, 8.145], [9.685, 7.836, 5.291], [3.094, 10.402, 12.267], [9.805, 1.916, 10.78], [9.525, 5.494, 12.966], [4.684, 4.263, 11.759], [7.028, 1.202, 17.738], [6.512, 3.61, 15.521], [0.287, 10.347, 13.12], [8.886, 1.248, 9.605], [1.612, 9.763, 12.401], [4.376, 4.826, 8.066], [3.361, 4.969, 11.077], [7.187, 4.605, 12.145], [10.097, 0.837, 11.965], [1.631, 3.231, 9.006], [0.984, 4.418, 7.822], [2.475, 1.844, 8.557], [8.737, 3.126, 13.829], [9.368, 2.627, 7.316], [5.756, 4.332, 14.298], [7.318, 6.586, 5.16], [1.026, 5.926, 5.565], [5.529, 4.662, 5.705], [3.365, 0.85, 17.67], [3.722, 6.463, 21.119], [6.209, 1.217, 22.878], [3.722, 9.963, 21.121], [6.162, 2.911, 18.787], [6.252, 6.464, 20.921], [1.004, 6.459, 20.942], [7.077, 6.392, 17.678], [6.208, 4.715, 22.876], [3.41, 1.21, 22.939], [0.066, 1.242, 19.217], [8.649, 8.211, 22.942], [0.964, 4.71, 22.898], [6.209, 8.22, 22.871], [8.979, 2.956, 21.127], [5.207, 8.104, 19.339], [3.553, 8.14, 16.421], [0.366, 8.112, 16.024], [7.558, 8.972, 17.989], [10.191, 4.799, 19.292], [2.248, 10.004, 18.448], [6.251, 9.97, 20.917], [2.261, 6.461, 22.522], [4.694, 9.712, 17.289], [7.203, 8.123, 16.234], [3.676, 4.563, 17.397], [10.096, 1.208, 21.422], [8.71, 5.084, 17.694], [7.502, 9.962, 22.506], [5.414, 8.127, 15.232], [1.006, 9.962, 20.941], [4.956, 1.167, 19.222], [5.087, 4.715, 19.21], [2.261, 2.959, 22.521], [1.854, 7.274, 17.218], [10.094, 4.708, 21.424], [7.976, 4.236, 15.943], [7.502, 6.461, 22.508], [2.261, 9.961, 22.522], [8.978, 9.959, 21.125], [0.043, 8.328, 19.383], [0.683, 0.842, 14.408], [6.254, 2.96, 20.919], [0.911, 3.054, 18.564], [1.412, 1.675, 16.745], [3.84, 1.432, 15.816], [7.502, 2.958, 22.508], [3.409, 8.211, 22.938], [4.84, 4.713, 21.402], [1.904, 5.412, 14.195], [0.835, 6.528, 18.819], [1.006, 2.955, 20.94], [3.724, 2.962, 21.123], [6.074, 9.857, 18.787], [2.332, 2.174, 14.797], [9.943, 6.678, 17.366], [4.839, 8.214, 21.4], [4.841, 1.213, 21.402], [0.555, 6.806, 14.467], [0.965, 8.212, 22.899], [8.648, 4.708, 22.94], [8.682, 7.442, 15.187], [10.095, 8.211, 21.424], [5.579, 3.671, 16.89], [7.836, 3.756, 18.832], [10.326, 9.762, 17.131], [0.965, 1.212, 22.899], [8.651, 1.207, 22.94], [3.011, 2.745, 18.32], [8.979, 6.46, 21.13], [3.408, 4.712, 22.937], [2.072, 9.2, 15.641], [10.236, 3.765, 17.004], [0.59, 9.991, 18.969], [0.798, 3.636, 14.524], [9.472, 7.236, 13.573], [5.23, 0.161, 14.52], [0.142, 0.631, 16.124], [4.563, 7.74, 13.683], [2.065, 4.93, 18.507], [9.149, 1.589, 16.019], [5.676, 6.452, 18.805], [4.16, 9.288, 12.852], [7.011, 3.879, 9.889], [6.703, 2.023, 15.265], [9.636, 3.31, 15.326], [10.065, 9.12, 13.882], [4.376, 6.451, 17.446], [9.32, 8.514, 9.599], [3.1, 1.304, 13.124]]}, "structure_after_r2SCAN": {"cell_angstrom": [10.5, 10.5, 28.0], "elements": "Si Si Si O O Si O Si O O O O O Si O Si O Si O O O Si O O Si O O O O O Si Si Si O Si Si O Si O O O O Si O Si O O O O O Si Si O O O Si Si O O O Si O O Si O O O O O O O O Hf O O O Hf O O O O O O O O O O O Hf Hf O O O O Hf O Hf Hf Hf Hf Hf O O O O Hf O Hf O Hf Hf O O O O Hf O O Hf O Hf Hf Hf O O Hf Hf O Hf Hf O O O O Hf O O O O O O O O O O Al O Al Ag Al Al O O Al O Ag O Al O O O O", "tags": "100000100111101010100010000011111100110000011010001111111110111101101000122212212212222111111221112121211212122211211122211221112212212111221221111111111111111111", "positions_angstrom": [[5.544, 5.187, 12.653], [4.351, 6.326, 8.642], [2.448, 8.462, 7.793], [2.838, 4.144, 5.953], [7.627, 9.33, 5.095], [5.653, 1.527, 7.542], [4.938, 0.943, 8.848], [7.677, 0.293, 5.789], [6.146, 0.677, 6.223], [2.167, 5.467, 12.164], [3.03, 7.15, 14.459], [3.79, 6.292, 10.148], [2.748, 4.439, 15.337], [7.079, 5.138, 5.895], [8.92, 3.457, 11.126], [1.261, 4.443, 6.202], [2.56, 4.027, 9.949], [0.442, 7.311, 6.143], [3.093, 0.357, 10.584], [1.574, 8.473, 6.409], [0.241, 3.421, 5.401], [9.214, 2.897, 5.718], [5.232, 6.746, 12.634], [8.537, 1.519, 5.058], [8.112, 7.9, 5.725], [5.745, 7.101, 8.483], [7.882, 7.853, 7.346], [10.353, 6.924, 7.594], [0.466, 2.604, 9.937], [8.47, 8.054, 11.994], [0.064, 7.632, 9.053], [8.902, 7.436, 10.625], [8.49, 4.359, 12.444], [10.345, 6.628, 10.328], [7.291, 6.694, 8.335], [4.309, 4.074, 6.631], [7.184, 10.338, 15.418], [7.328, 1.301, 16.034], [3.362, 9.729, 8.141], [4.557, 2.524, 6.943], [8.149, 4.062, 5.333], [8.451, 0.153, 7.207], [8.473, 1.536, 8.076], [7.816, 6.486, 9.827], [3.344, 0.623, 9.032], [7.405, 5.312, 7.487], [1.458, 8.403, 9.065], [3.285, 7.091, 7.707], [7.002, 2.208, 8.145], [9.685, 7.836, 5.291], [2.85, 10.578, 12.178], [9.682, 2.073, 10.746], [9.232, 5.732, 12.76], [4.476, 4.347, 11.736], [6.735, 1.494, 17.555], [6.24, 3.877, 15.382], [0.076, 10.547, 13.077], [8.844, 1.276, 9.602], [1.366, 9.938, 12.319], [4.376, 4.826, 8.066], [3.19, 5.041, 11.014], [6.947, 4.752, 11.962], [9.875, 1.041, 11.964], [1.572, 3.235, 8.971], [0.984, 4.418, 7.822], [2.394, 1.866, 8.461], [8.491, 3.342, 13.651], [9.368, 2.627, 7.316], [5.514, 4.63, 14.175], [7.318, 6.586, 5.16], [1.026, 5.926, 5.565], [5.529, 4.662, 5.705], [3.07, 1.17, 17.502], [3.376, 6.791, 20.908], [5.863, 1.544, 22.667], [3.376, 10.29, 20.91], [5.877, 3.213, 18.602], [5.905, 6.791, 20.71], [0.658, 6.787, 20.732], [6.779, 6.687, 17.505], [5.862, 5.042, 22.665], [3.063, 1.537, 22.728], [-0.275, 1.557, 19.001], [8.302, 8.539, 22.731], [0.617, 5.037, 22.688], [5.863, 8.547, 22.66], [8.632, 3.284, 20.916], [4.865, 8.416, 19.122], [3.3, 8.426, 16.236], [0.126, 8.424, 15.834], [7.247, 9.265, 17.83], [9.869, 5.132, 19.085], [1.929, 10.351, 18.27], [5.904, 10.298, 20.706], [1.914, 6.788, 22.311], [4.392, 10.022, 17.078], [6.931, 8.396, 16.075], [3.377, 4.855, 17.226], [9.75, 1.536, 21.211], [8.427, 5.398, 17.494], [7.155, 10.289, 22.295], [5.17, 8.357, 15.06], [0.659, 10.289, 20.73], [4.635, 1.48, 19.016], [4.776, 5.024, 19.01], [1.914, 3.286, 22.311], [1.594, 7.645, 17.092], [9.747, 5.036, 21.213], [7.704, 4.519, 15.75], [7.155, 6.788, 22.298], [1.914, 10.288, 22.312], [8.632, 10.287, 20.914], [-0.297, 8.654, 19.178], [0.452, 1.081, 14.318], [5.907, 3.287, 20.708], [0.609, 3.379, 18.374], [1.132, 2.006, 16.58], [3.565, 1.73, 15.647], [7.155, 3.285, 22.297], [3.062, 8.538, 22.727], [4.494, 5.04, 21.192], [1.65, 5.653, 14.035], [0.528, 6.863, 18.622], [0.66, 3.282, 20.729], [3.378, 3.289, 20.912], [5.762, 10.166, 18.586], [2.068, 2.447, 14.63], [9.66, 6.995, 17.16], [4.493, 8.542, 21.189], [4.495, 1.54, 21.191], [0.273, 7.006, 14.337], [0.618, 8.539, 22.688], [8.301, 5.035, 22.729], [8.339, 7.639, 15.004], [9.748, 8.538, 21.213], [5.284, 3.945, 16.718], [7.544, 4.048, 18.603], [10.046, 10.051, 16.939], [0.619, 1.54, 22.688], [8.305, 1.535, 22.73], [2.708, 3.067, 18.16], [8.632, 6.788, 20.919], [3.061, 5.04, 22.726], [1.839, 9.455, 15.411], [9.959, 4.095, 16.796], [0.27, 10.309, 18.782], [0.516, 3.899, 14.333], [9.205, 7.438, 13.469], [4.99, 0.426, 14.346], [-0.148, 0.958, 16.007], [4.34, 7.929, 13.525], [1.735, 5.249, 18.268], [8.865, 1.891, 15.871], [5.367, 6.763, 18.619], [3.928, 9.48, 12.738], [6.729, 3.853, 9.838], [6.432, 2.297, 15.085], [9.361, 3.596, 15.149], [9.843, 9.342, 13.86], [4.088, 6.732, 17.248], [9.314, 8.593, 9.496], [2.824, 1.51, 12.97]]}, "run_times": ["melt and quench of 2 cells with the learned potential PET-MAD, 64 runs (162 atoms): 2,179 to 6,500 s each on 4 vCPUs (AMD EPYC, Intel Xeon).", "r²SCAN relaxation, 127 runs (162 atoms): 92 to 948 s each on 16 vCPUs (AMD EPYC, Intel Xeon).", "HSE06 single point, 4 runs (162 atoms): 328 to 1,134 s each on 16 vCPUs (AMD EPYC, Intel Xeon)."]}